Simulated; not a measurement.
{"formula": "Sr2CeTi2O7", "space_group": "I4/mmm", "property": "plasma frequency and Fermi velocity", "method": {"name": "r²SCAN+U (U = 1 eV on Ce and 1.4 eV on Ti)", "program": "The DFT code and BoltzTraP2 26.3.1", "known_error": "In our tests on 28 metals, its plasma frequencies missed the measured ones by 13% in the median and were mostly too high, most of all in the magnets Fe and FeSn, at 1.7 and 2.6 times the measured."}, "notes": ["BoltzTraP2 interpolated the bands from 3946 irreducible k-points. The sums over the Fermi surface are at 300 K, without spin–orbit coupling, averaged over magnetic domains. The plasma frequency is Drude's, unscreened. All electrons are taken to have one mean free path λ, which isn't calculated. Correlations that make electrons heavier are left out.", "These figures depend on the U, and this method can leave a real Mott insulator metallic.", "These are the figures of the magnetic order that is given, and can change much with that order.", "Where Ce's 4f states lie at the Fermi level, their correlation can make the real velocity and plasma frequency far lower.", "The remaining notes are on the crystal's structure and ground state.", "r²SCAN+U can choose the wrong magnetic order, or give one to a crystal that really has none."], "caution": "Some of these results are doubtful; see the notes after them.", "structure": {"cell": {"a": 3.937, "c": 20.211}, "sites": [["Sr", "4e", 0, 0, 0.1835], ["Ce", "2a", 0, 0, 0], ["Ti", "4e", 0, 0, 0.4016], ["O", "2b", 0, 0, 0.5], ["O", "4e", 0, 0, 0.3053], ["O", "8g", 0, 0.5, 0.0916]], "relaxed_in": "r²SCAN+U (U = 1 eV on Ce and 1.4 eV on Ti)", "starting_structure": "a calculated one, made by putting other elements into a structure from the Materials Project or the Crystallography Open Database and relaxing it with the learned potential PET-OMat"}, "values": {"plasma_frequency_eV": 1.44, "rms_fermi_velocity_1e5_m_per_s": 2.24, "resistivity_times_mean_free_path_1e-16_ohm_m2": 73.7, "lowest_plasma_frequency_eV": 0.01, "highest_plasma_frequency_eV": 1.77, "resistivity_times_mean_free_path_along_best_axis_1e-16_ohm_m2": 49.1, "resistivity_times_mean_free_path_along_worst_axis_1e-16_ohm_m2": null}, "ground_state": {"method": "r²SCAN+U", "program": "dft", "energy_above_hull_meV_per_atom": 27, "magnetic_order": "antiferromagnetic"}, "notes_on_the_results": {"notes": ["The plasma frequency is 1.77 eV in the ab plane and 0.01 along c, with a root mean square of 1.44. On their own k-mesh, these sums have 0.21 states per eV and atom at the Fermi level.", "The resistivity times λ is 49.1 × 10⁻¹⁶ Ω m² in the ab plane and over 100000 along c, with a harmonic mean of 73.7. A product of over 999 isn't given as a value, since it is only rough, and the k-mesh's noise can make it far too low.", "A plasma frequency under 0.2 eV may be mostly the k-mesh's noise.", "The remaining notes are on the crystal's structure and ground state.", "In its magnetic order, a distortion strains the crystal by up to 0.4%, which is averaged out in the structure that is given.", "The ground state's Fermi level lies about 0.9 eV above a gap of about 0.8 eV, with 2 electrons between them for every 24 atoms.", "The crystal comes out as a metal with its U, which suits insulators: a U favours moments, and an order of charges or orbitals that would open a gap can be missed."]}, "run_times": {"this_property": ["r²SCAN+U single point with band energies, 14 runs (24 atoms, 400 k-points, spin-polarised): from 2.2 min (bands at 69 k-points) to 9.6 min (bands at 799 k-points) on 16 vCPUs (Intel Xeon), summing to 98 min.", "BoltzTraP2, band interpolation and Boltzmann transport, 4 runs (24 atoms, 14 bands): from 3 s (205 irreducible k-points) to 12 s (1,598 irreducible k-points) on 4 vCPUs, summing to 24 s.", "BoltzTraP2, band interpolation and Boltzmann transport (24 atoms, 14 bands, 3,946 irreducible k-points): 51 s on 32 vCPUs (Intel Xeon).", "Together these used 27 vCPU-hours."]}}